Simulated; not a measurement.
{"formula": "ScMgNi2", "space_group": "P4/mmm", "property": "Bader charges", "method": {"name": "r²SCAN, with Bader's analysis of the density", "program": "our DFT code", "known_error": "In our tests on over 100 crystals, our DFT code's and VASP's mean charges of an element differed by 0.01 e in the median, and by about 0.3 e at most, in perchlorates, where our DFT code's match a calculation with all the electrons."}, "notes": ["A Bader charge is not an oxidation state: in a salt it's usually smaller, and in an alloy it also counts how the atoms share the space.", "Our own script averages the atoms' charges, and gives any maximum of the density on a bond between two like atoms of a non-metal or metalloid to those atoms.", "Electrons between the atoms, as in an electride, count as an atom's unless the density has a maximum there."], "caution": "The crystal's structure or ground state is in some doubt; see the notes after the results.", "structure": {"cell": {"a": 3.117, "c": 6.065}, "sites": [["Sc", "1a", 0, 0, 0], ["Mg", "1b", 0, 0, 0.5], ["Ni", "2h", 0.5, 0.5, 0.2506]], "relaxed_in": "r²SCAN", "starting_structure": "a calculated one from the Alexandria database"}, "values": {"mean_charges_e": {"Sc": 1.47, "Mg": 1.55, "Ni": -1.51}, "mean_basin_volumes_Å3": {"Sc": 10.5, "Mg": 5.6, "Ni": 21.4}}, "ground_state": {"method": "r²SCAN", "program": "our DFT code", "energy_above_hull_meV_per_atom": 74, "magnetic_order": "none"}, "notes_on_the_results": {"notes": ["The remaining notes are on the crystal's structure and ground state.", "Another structure of this formula, one built by analogy in space group Fm-3m, lies 9 meV per atom below the crystal."]}, "run_times": {"this_property": ["Our DFT code, r²SCAN single point with Bader charges (4 atoms, 3,584 k-points): 36 s on 4 vCPUs (Intel Xeon)."]}}